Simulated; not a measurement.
{"formula": "In(NH3)(NH2)F2", "space_group": "P2_1/c", "property": "infrared spectrum", "method": {"name": "r²SCAN+rVV10, from the harmonic vibrations at Γ and the Born charges, with the response to a field in r²SCAN", "program": "dft", "known_error": "In our tests of r²SCAN on 200 measured infrared and Raman lines of 41 crystals, half of the frequencies were within 1.6% and nine in ten within 7%, soft ones worst, but no intensity was compared with a measurement."}, "notes": ["By symmetry, the optical modes are 30Ag + 30Bg, seen in Raman spectra alone; and 29Au + 28Bu, seen in infrared spectra alone.", "Only a few kinds of bond are examined in naming a mode's motion, so it may also stretch others.", "The lines are at their harmonic, transverse frequencies. Stability away from Γ wasn't calculated. Intensities are areas, averaged over directions and for a mole of the formula as it's written. A relative one has the largest as 100, and is null where symmetry forbids the line. Brackets give the direction of the field that is absorbed. Only the main shares of the kinetic energy are given.", "Harmonic stretches of bonds to H lie several per cent above the real ones.", "The remaining notes are on the crystal's structure and ground state.", "The gap in r²SCAN+rVV10 is typically 20 to 30% too narrow, by our tests."], "caution": "Some of these results are doubtful; see the notes after them.", "values": {"infrared_active_lines": 57, "strongest_line_cm-1": 3448, "its_intensity_km_per_mol": 400, "total_intensity_km_per_mol": 3670, "highest_polar_longitudinal_frequency_cm-1": 3515, "lines": [{"frequency_cm-1": 61, "symmetry": "Ag", "relative_intensity": null, "raman_active": true, "kinetic_energy": "In 68%, F 16%"}, {"frequency_cm-1": 69, "symmetry": "Bg", "relative_intensity": null, "raman_active": true, "kinetic_energy": "In 56%, N 20%, F 18%"}, {"frequency_cm-1": 83, "symmetry": "Au (∥ b)", "relative_intensity": 0, "raman_active": false, "kinetic_energy": "In 65%, F 25%"}, {"frequency_cm-1": 83, "symmetry": "Ag", "relative_intensity": null, "raman_active": true, "kinetic_energy": "In 80%"}, {"frequency_cm-1": 95, "symmetry": "Bu (⊥ b)", "relative_intensity": 2, "raman_active": false, "kinetic_energy": "In 58%, F 28%"}, {"frequency_cm-1": 99, "symmetry": "Au (∥ b)", "relative_intensity": 0, "raman_active": false, "kinetic_energy": "In 66%, F 22%"}, {"frequency_cm-1": 110, "symmetry": "Ag", "relative_intensity": null, "raman_active": true, "kinetic_energy": "F 63%, N 25%"}, {"frequency_cm-1": 118, "symmetry": "Bg", "relative_intensity": null, "raman_active": true, "kinetic_energy": "F 43%, In 37%, N 16%"}, {"frequency_cm-1": 126, "symmetry": "Bg", "relative_intensity": null, "raman_active": true, "kinetic_energy": "In 52%, F 23%, N 19%"}, {"frequency_cm-1": 128, "symmetry": "Bu (⊥ b)", "relative_intensity": 5, "raman_active": false, "kinetic_energy": "N 32%, F 31%, In 22%"}, {"frequency_cm-1": 134, "symmetry": "Bg", "relative_intensity": null, "raman_active": true, "kinetic_energy": "In 52%, F 40%"}, {"frequency_cm-1": 138, "symmetry": "Au (∥ b)", "relative_intensity": 1, "raman_active": false, "kinetic_energy": "F 70%"}, {"frequency_cm-1": 144, "symmetry": "Bu (⊥ b)", "relative_intensity": 13, "raman_active": false, "kinetic_energy": "F 82%"}, {"frequency_cm-1": 151, "symmetry": "Au (∥ b)", "relative_intensity": 1, "raman_active": false, "kinetic_energy": "N 42%, F 29%, H 17%"}, {"frequency_cm-1": 157, "symmetry": "Ag", "relative_intensity": null, "raman_active": true, "kinetic_energy": "F 53%, In 37%"}, {"frequency_cm-1": 159, "symmetry": "Bg", "relative_intensity": null, "raman_active": true, "kinetic_energy": "F 39%, In 34%, N 21%"}, {"frequency_cm-1": 163, "symmetry": "Ag", "relative_intensity": null, "raman_active": true, "kinetic_energy": "N 45%, In 21%, H 19%"}, {"frequency_cm-1": 174, "symmetry": "Au (∥ b)", "relative_intensity": 3, "raman_active": false, "kinetic_energy": "F 42%, N 35%"}, {"frequency_cm-1": 178, "symmetry": "Bu (⊥ b)", "relative_intensity": 5, "raman_active": false, "kinetic_energy": "F 51%, N 32%"}, {"frequency_cm-1": 182, "symmetry": "Ag", "relative_intensity": null, "raman_active": true, "kinetic_energy": "F 37%, N 24%, H 20%"}, {"frequency_cm-1": 185, "symmetry": "Ag", "relative_intensity": null, "raman_active": true, "kinetic_energy": "F 58%, N 17%, In 16%"}, {"frequency_cm-1": 194, "symmetry": "Bg", "relative_intensity": null, "raman_active": true, "kinetic_energy": "F 77%"}, {"frequency_cm-1": 199, "symmetry": "Au (∥ b)", "relative_intensity": 18, "raman_active": false, "kinetic_energy": "F 39%, N 25%, H 20%"}, {"frequency_cm-1": 205, "symmetry": "Bu (⊥ b)", "relative_intensity": 0, "raman_active": false, "kinetic_energy": "N 41%, In 22%, F 22%"}, {"frequency_cm-1": 206, "symmetry": "Bg", "relative_intensity": null, "raman_active": true, "kinetic_energy": "N 42%, F 29%, H 26%"}, {"frequency_cm-1": 214, "symmetry": "Ag", "relative_intensity": null, "raman_active": true, "kinetic_energy": "N 50%, F 30%, H 16%"}, {"frequency_cm-1": 216, "symmetry": "Bu (⊥ b)", "relative_intensity": 22, "raman_active": false, "kinetic_energy": "F 62%, H 23%"}, {"frequency_cm-1": 217, "symmetry": "Bg", "relative_intensity": null, "raman_active": true, "kinetic_energy": "N 46%, F 25%, H 16%", "motion": "shifts NH₃ groups"}, {"frequency_cm-1": 224, "symmetry": "Au (∥ b)", "relative_intensity": 2, "raman_active": false, "kinetic_energy": "N 40%, F 33%, H 23%"}, {"frequency_cm-1": 241, "symmetry": "Ag", "relative_intensity": null, "raman_active": true, "kinetic_energy": "F 43%, N 35%"}, {"frequency_cm-1": 250, "symmetry": "Bg", "relative_intensity": null, "raman_active": true, "kinetic_energy": "N 52%, H 23%, F 23%", "motion": "shifts NH₂ groups"}, {"frequency_cm-1": 254, "symmetry": "Bu (⊥ b)", "relative_intensity": 9, "raman_active": false, "kinetic_energy": "N 58%, H 20%, F 16%", "motion": "shifts NH₂ groups"}, {"frequency_cm-1": 257, "symmetry": "Au (∥ b)", "relative_intensity": 0, "raman_active": false, "kinetic_energy": "F 47%, N 36%"}, {"frequency_cm-1": 282, "symmetry": "Bu (⊥ b)", "relative_intensity": 6, "raman_active": false, "kinetic_energy": "F 72%, N 16%", "motion": "stretches In–F"}, {"frequency_cm-1": 288, "symmetry": "Au (∥ b)", "relative_intensity": 15, "raman_active": false, "kinetic_energy": "F 78%", "motion": "stretches In–F"}, {"frequency_cm-1": 291, "symmetry": "Ag", "relative_intensity": null, "raman_active": true, "kinetic_energy": "F 51%, H 32%, N 15%", "motion": "stretches In–F"}, {"frequency_cm-1": 297, "symmetry": "Bg", "relative_intensity": null, "raman_active": true, "kinetic_energy": "H 45%, F 44%"}, {"frequency_cm-1": 298, "symmetry": "Au (∥ b)", "relative_intensity": 5, "raman_active": false, "kinetic_energy": "H 70%", "motion": "turns NH₃ groups"}, {"frequency_cm-1": 300, "symmetry": "Bu (⊥ b)", "relative_intensity": 4, "raman_active": false, "kinetic_energy": "H 66%, F 23%", "motion": "turns NH₃ groups"}, {"frequency_cm-1": 310, "symmetry": "Ag", "relative_intensity": null, "raman_active": true, "kinetic_energy": "H 50%, F 38%"}, {"frequency_cm-1": 314, "symmetry": "Bg", "relative_intensity": null, "raman_active": true, "kinetic_energy": "F 60%, H 32%", "motion": "stretches In–F"}, {"frequency_cm-1": 321, "symmetry": "Au (∥ b)", "relative_intensity": 7, "raman_active": false, "kinetic_energy": "F 77%", "motion": "stretches In–F"}, {"frequency_cm-1": 325, "symmetry": "Bu (⊥ b)", "relative_intensity": 19, "raman_active": false, "kinetic_energy": "F 73%, N 17%", "motion": "stretches In–F"}, {"frequency_cm-1": 329, "symmetry": "Ag", "relative_intensity": null, "raman_active": true, "kinetic_energy": "F 75%, N 19%", "motion": "stretches In–F"}, {"frequency_cm-1": 337, "symmetry": "Bg", "relative_intensity": null, "raman_active": true, "kinetic_energy": "F 65%, N 19%", "motion": "stretches In–F"}, {"frequency_cm-1": 376, "symmetry": "Bu (⊥ b)", "relative_intensity": 47, "raman_active": false, "kinetic_energy": "F 69%", "motion": "stretches In–F"}, {"frequency_cm-1": 378, "symmetry": "Ag", "relative_intensity": null, "raman_active": true, "kinetic_energy": "F 67%, N 17%", "motion": "stretches In–F"}, {"frequency_cm-1": 389, "symmetry": "Bg", "relative_intensity": null, "raman_active": true, "kinetic_energy": "F 85%", "motion": "stretches In–F"}, {"frequency_cm-1": 407, "symmetry": "Au (∥ b)", "relative_intensity": 0, "raman_active": false, "kinetic_energy": "N 76%", "motion": "shifts NH₂ groups"}, {"frequency_cm-1": 420, "symmetry": "Au (∥ b)", "relative_intensity": 6, "raman_active": false, "kinetic_energy": "N 44%, F 32%", "motion": "stretches In–N and In–F"}, {"frequency_cm-1": 420, "symmetry": "Bu (⊥ b)", "relative_intensity": 15, "raman_active": false, "kinetic_energy": "N 64%", "motion": "shifts NH₃ groups"}, {"frequency_cm-1": 422, "symmetry": "Ag", "relative_intensity": null, "raman_active": true, "kinetic_energy": "N 66%", "motion": "shifts NH₂ groups"}, {"frequency_cm-1": 428, "symmetry": "Au (∥ b)", "relative_intensity": 9, "raman_active": false, "kinetic_energy": "F 59%, N 27%", "motion": "stretches In–F"}, {"frequency_cm-1": 429, "symmetry": "Bg", "relative_intensity": null, "raman_active": true, "kinetic_energy": "N 56%, F 19%", "motion": "shifts NH₃ groups"}, {"frequency_cm-1": 433, "symmetry": "Bg", "relative_intensity": null, "raman_active": true, "kinetic_energy": "N 71%, In 15%", "motion": "shifts NH₂ groups"}, {"frequency_cm-1": 434, "symmetry": "Bu (⊥ b)", "relative_intensity": 0, "raman_active": false, "kinetic_energy": "N 64%", "motion": "shifts NH₂ groups"}, {"frequency_cm-1": 434, "symmetry": "Ag", "relative_intensity": null, "raman_active": true, "kinetic_energy": "N 59%, F 27%", "motion": "stretches In–N"}, {"frequency_cm-1": 505, "symmetry": "Au (∥ b)", "relative_intensity": 16, "raman_active": false, "kinetic_energy": "N 75%", "motion": "shifts NH₂ groups"}, {"frequency_cm-1": 506, "symmetry": "Ag", "relative_intensity": null, "raman_active": true, "kinetic_energy": "N 72%, H 16%", "motion": "shifts NH₂ groups"}, {"frequency_cm-1": 537, "symmetry": "Bu (⊥ b)", "relative_intensity": 6, "raman_active": false, "kinetic_energy": "N 79%", "motion": "shifts NH₂ groups"}, {"frequency_cm-1": 538, "symmetry": "Bg", "relative_intensity": null, "raman_active": true, "kinetic_energy": "N 79%", "motion": "shifts NH₂ groups"}, {"frequency_cm-1": 595, "symmetry": "Ag", "relative_intensity": null, "raman_active": true, "kinetic_energy": "H 84%, N 15%", "motion": "turns NH₂ groups"}, {"frequency_cm-1": 623, "symmetry": "Au (∥ b)", "relative_intensity": 1, "raman_active": false, "kinetic_energy": "H 87%", "motion": "turns NH₂ groups"}, {"frequency_cm-1": 638, "symmetry": "Bg", "relative_intensity": null, "raman_active": true, "kinetic_energy": "H 80%, N 18%", "motion": "turns NH₂ groups"}, {"frequency_cm-1": 650, "symmetry": "Bu (⊥ b)", "relative_intensity": 32, "raman_active": false, "kinetic_energy": "H 82%, N 16%", "motion": "turns NH₃ groups"}, {"frequency_cm-1": 663, "symmetry": "Bu (⊥ b)", "relative_intensity": 12, "raman_active": false, "kinetic_energy": "H 84%", "motion": "turns NH₂ groups"}, {"frequency_cm-1": 668, "symmetry": "Bg", "relative_intensity": null, "raman_active": true, "kinetic_energy": "H 85%", "motion": "turns NH₃ groups"}, {"frequency_cm-1": 672, "symmetry": "Ag", "relative_intensity": null, "raman_active": true, "kinetic_energy": "H 86%", "motion": "turns NH₃ groups"}, {"frequency_cm-1": 672, "symmetry": "Au (∥ b)", "relative_intensity": 20, "raman_active": false, "kinetic_energy": "H 86%", "motion": "turns NH₃ groups"}, {"frequency_cm-1": 721, "symmetry": "Ag", "relative_intensity": null, "raman_active": true, "kinetic_energy": "H 88%", "motion": "turns NH₃ groups"}, {"frequency_cm-1": 724, "symmetry": "Au (∥ b)", "relative_intensity": 13, "raman_active": false, "kinetic_energy": "H 89%", "motion": "turns NH₃ groups"}, {"frequency_cm-1": 726, "symmetry": "Bg", "relative_intensity": null, "raman_active": true, "kinetic_energy": "H 88%", "motion": "turns NH₃ groups"}, {"frequency_cm-1": 733, "symmetry": "Bu (⊥ b)", "relative_intensity": 2, "raman_active": false, "kinetic_energy": "H 88%", "motion": "turns NH₃ groups"}, {"frequency_cm-1": 930, "symmetry": "Bg", "relative_intensity": null, "raman_active": true, "kinetic_energy": "H 91%", "motion": "turns NH₂ groups"}, {"frequency_cm-1": 934, "symmetry": "Ag", "relative_intensity": null, "raman_active": true, "kinetic_energy": "H 88%", "motion": "turns NH₂ groups"}, {"frequency_cm-1": 937, "symmetry": "Bu (⊥ b)", "relative_intensity": 3, "raman_active": false, "kinetic_energy": "H 95%", "motion": "turns NH₂ groups"}, {"frequency_cm-1": 942, "symmetry": "Au (∥ b)", "relative_intensity": 15, "raman_active": false, "kinetic_energy": "H 95%", "motion": "turns NH₂ groups"}, {"frequency_cm-1": 960, "symmetry": "Bu (⊥ b)", "relative_intensity": 13, "raman_active": false, "kinetic_energy": "H 90%", "motion": "turns NH₂ groups"}, {"frequency_cm-1": 965, "symmetry": "Bg", "relative_intensity": null, "raman_active": true, "kinetic_energy": "H 94%", "motion": "turns NH₂ groups"}, {"frequency_cm-1": 966, "symmetry": "Ag", "relative_intensity": null, "raman_active": true, "kinetic_energy": "H 96%", "motion": "turns NH₂ groups"}, {"frequency_cm-1": 970, "symmetry": "Au (∥ b)", "relative_intensity": 16, "raman_active": false, "kinetic_energy": "H 88%", "motion": "turns NH₂ groups"}, {"frequency_cm-1": 1289, "symmetry": "Au (∥ b)", "relative_intensity": 24, "raman_active": false, "kinetic_energy": "H 85%", "motion": "bends NH₃ groups"}, {"frequency_cm-1": 1291, "symmetry": "Ag", "relative_intensity": null, "raman_active": true, "kinetic_energy": "H 86%", "motion": "bends NH₃ groups"}, {"frequency_cm-1": 1311, "symmetry": "Bu (⊥ b)", "relative_intensity": 28, "raman_active": false, "kinetic_energy": "H 86%", "motion": "bends NH₃ groups"}, {"frequency_cm-1": 1315, "symmetry": "Bg", "relative_intensity": null, "raman_active": true, "kinetic_energy": "H 86%", "motion": "bends NH₃ groups"}, {"frequency_cm-1": 1567, "symmetry": "Au (∥ b)", "relative_intensity": 0, "raman_active": false, "kinetic_energy": "H 94%", "motion": "bends NH₂ groups"}, {"frequency_cm-1": 1570, "symmetry": "Bu (⊥ b)", "relative_intensity": 10, "raman_active": false, "kinetic_energy": "H 94%", "motion": "bends NH₂ groups"}, {"frequency_cm-1": 1597, "symmetry": "Bg", "relative_intensity": null, "raman_active": true, "kinetic_energy": "H 94%", "motion": "bends NH₂ groups"}, {"frequency_cm-1": 1600, "symmetry": "Ag", "relative_intensity": null, "raman_active": true, "kinetic_energy": "H 94%", "motion": "bends NH₂ groups"}, {"frequency_cm-1": 1610, "symmetry": "Au (∥ b)", "relative_intensity": 5, "raman_active": false, "kinetic_energy": "H 95%", "motion": "bends NH₃ groups"}, {"frequency_cm-1": 1618, "symmetry": "Ag", "relative_intensity": null, "raman_active": true, "kinetic_energy": "H 95%", "motion": "bends NH₃ groups"}, {"frequency_cm-1": 1632, "symmetry": "Bu (⊥ b)", "relative_intensity": 11, "raman_active": false, "kinetic_energy": "H 96%", "motion": "bends NH₃ groups"}, {"frequency_cm-1": 1633, "symmetry": "Bg", "relative_intensity": null, "raman_active": true, "kinetic_energy": "H 95%", "motion": "bends NH₃ groups"}, {"frequency_cm-1": 1676, "symmetry": "Bu (⊥ b)", "relative_intensity": 13, "raman_active": false, "kinetic_energy": "H 95%", "motion": "bends NH₃ groups"}, {"frequency_cm-1": 1683, "symmetry": "Au (∥ b)", "relative_intensity": 2, "raman_active": false, "kinetic_energy": "H 95%", "motion": "bends NH₃ groups"}, {"frequency_cm-1": 1684, "symmetry": "Bg", "relative_intensity": null, "raman_active": true, "kinetic_energy": "H 95%", "motion": "bends NH₃ groups"}, {"frequency_cm-1": 1686, "symmetry": "Ag", "relative_intensity": null, "raman_active": true, "kinetic_energy": "H 95%", "motion": "bends NH₃ groups"}, {"frequency_cm-1": 3338, "symmetry": "Ag", "relative_intensity": null, "raman_active": true, "kinetic_energy": "H 96%", "motion": "stretches N–H"}, {"frequency_cm-1": 3341, "symmetry": "Bg", "relative_intensity": null, "raman_active": true, "kinetic_energy": "H 96%", "motion": "stretches N–H"}, {"frequency_cm-1": 3342, "symmetry": "Au (∥ b)", "relative_intensity": 70, "raman_active": false, "kinetic_energy": "H 96%", "motion": "stretches N–H"}, {"frequency_cm-1": 3344, "symmetry": "Bu (⊥ b)", "relative_intensity": 26, "raman_active": false, "kinetic_energy": "H 96%", "motion": "stretches N–H"}, {"frequency_cm-1": 3353, "symmetry": "Bu (⊥ b)", "relative_intensity": 53, "raman_active": false, "kinetic_energy": "H 96%", "motion": "stretches N–H symmetrically"}, {"frequency_cm-1": 3359, "symmetry": "Au (∥ b)", "relative_intensity": 31, "raman_active": false, "kinetic_energy": "H 95%", "motion": "stretches N–H symmetrically"}, {"frequency_cm-1": 3366, "symmetry": "Ag", "relative_intensity": null, "raman_active": true, "kinetic_energy": "H 96%", "motion": "stretches N–H symmetrically"}, {"frequency_cm-1": 3367, "symmetry": "Bg", "relative_intensity": null, "raman_active": true, "kinetic_energy": "H 96%", "motion": "stretches N–H symmetrically"}, {"frequency_cm-1": 3424, "symmetry": "Au (∥ b)", "relative_intensity": 5, "raman_active": false, "kinetic_energy": "H 93%", "motion": "stretches N–H antisymmetrically"}, {"frequency_cm-1": 3425, "symmetry": "Bu (⊥ b)", "relative_intensity": 69, "raman_active": false, "kinetic_energy": "H 93%", "motion": "stretches N–H antisymmetrically"}, {"frequency_cm-1": 3425, "symmetry": "Bg", "relative_intensity": null, "raman_active": true, "kinetic_energy": "H 92%", "motion": "stretches N–H antisymmetrically"}, {"frequency_cm-1": 3425, "symmetry": "Ag", "relative_intensity": null, "raman_active": true, "kinetic_energy": "H 92%", "motion": "stretches N–H antisymmetrically"}, {"frequency_cm-1": 3429, "symmetry": "Ag", "relative_intensity": null, "raman_active": true, "kinetic_energy": "H 93%", "motion": "stretches N–H antisymmetrically"}, {"frequency_cm-1": 3429, "symmetry": "Bg", "relative_intensity": null, "raman_active": true, "kinetic_energy": "H 93%", "motion": "stretches N–H antisymmetrically"}, {"frequency_cm-1": 3442, "symmetry": "Bu (⊥ b)", "relative_intensity": 16, "raman_active": false, "kinetic_energy": "H 92%", "motion": "stretches N–H antisymmetrically"}, {"frequency_cm-1": 3448, "symmetry": "Au (∥ b)", "relative_intensity": 100, "raman_active": false, "kinetic_energy": "H 92%", "motion": "stretches N–H antisymmetrically"}, {"frequency_cm-1": 3499, "symmetry": "Ag", "relative_intensity": null, "raman_active": true, "kinetic_energy": "H 92%", "motion": "stretches N–H antisymmetrically"}, {"frequency_cm-1": 3499, "symmetry": "Au (∥ b)", "relative_intensity": 5, "raman_active": false, "kinetic_energy": "H 92%", "motion": "stretches N–H antisymmetrically"}, {"frequency_cm-1": 3504, "symmetry": "Bu (⊥ b)", "relative_intensity": 82, "raman_active": false, "kinetic_energy": "H 92%", "motion": "stretches N–H antisymmetrically"}, {"frequency_cm-1": 3508, "symmetry": "Bg", "relative_intensity": null, "raman_active": true, "kinetic_energy": "H 92%", "motion": "stretches N–H antisymmetrically"}]}, "structure": {"cell": {"a": 7.685, "b": 5.384, "c": 10.854, "beta": 128.69}, "sites": [["In", "4e", 0.2159, 0.0711, 0.3556], ["N", "4e", 0.0192, 0.1413, 0.858], ["N", "4e", 0.3587, 0.1737, 0.7765], ["H", "4e", 0.0604, 0.7175, 0.6029], ["H", "4e", 0.1219, 0.0071, 0.9385], ["H", "4e", 0.2662, 0.1343, 0.6594], ["H", "4e", 0.3954, 0.006, 0.8325], ["H", "4e", 0.4917, 0.754, 0.1843], ["F", "4e", 0.1848, 0.6546, 0.0005], ["F", "4e", 0.4753, 0.6916, 0.9145]], "relaxed_in": "r²SCAN+rVV10", "starting_structure": "a calculated one from the Materials Project"}, "ground_state": {"method": "r²SCAN+rVV10", "program": "dft", "energy_above_hull_meV_per_atom": 0, "magnetic_order": "none"}, "notes_on_the_results": {"notes": ["The second strongest line, at 3504 cm⁻¹, is 82% as strong as the strongest, so a small error could make them change places.", "The Born charges, as means over directions and each element's atoms, are 3.02 for In, −1.11 for N, 0.36 for H and −1.28 for F. A line's dipole needn't follow from the mean Born charges, since their principal values run from −1.68 to −0.81 for N, from 0.17 to 0.76 for H and from −1.63 to −0.82 for F."]}, "run_times": {"this_property": ["r²SCAN+rVV10 finite-difference Γ-point phonons with their ground state (40 atoms, 32 k-points): 4.8 min on 16 vCPUs (AMD EPYC).", "r²SCAN DFPT permittivity and Born charges with their ground state (40 atoms, 32 k-points, further k-points of its own for the field's response): 30 s on 16 vCPUs (AMD EPYC).", "Together these used 85 vCPU-minutes."]}}